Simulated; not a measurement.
{"formula": "Cs2KAu3As2", "space_group": "R-3m", "property": "refractive index and optical absorption", "method": {"name": "r²SCAN+rVV10 by independent particles, moved to HSE06's gap, without excitons, local fields, phonons or spin–orbit coupling", "program": "dft", "known_error": "In our tests on 54 crystals with direct gaps over 1.2 eV, it missed the refractive index measured below the gap by 3% on average, while Abbe numbers were about a quarter too high, and absorption near the edge was often only half the measured."}, "notes": ["If p, d or f levels of Au form a band edge, spin–orbit coupling mixes them, which can brighten a weak or forbidden transition, though not one that parity forbids.", "The onsets share the error of HSE06's gap. In our tests on 150 semiconductors to which it gave 1 to 4 eV, HSE06 missed the measured gap by 0.3 eV on average, and was up to about 1 eV too narrow in ionic ones.", "Coordinates of k are in the reciprocal axes of the conventional cell.", "The remaining notes are on the crystal's structure and ground state.", "The gap in r²SCAN+rVV10 is typically 20 to 30% too narrow, by our tests."], "caution": "Some of these results are doubtful; see the notes after them.", "structure": {"cell": {"a": 6.469, "c": 20.896}, "sites": [["Cs", "6c", 0, 0, 0.4129], ["K", "3a", 0, 0, 0], ["Au", "9d", 0.5, 0, 0.5], ["As", "6c", 0, 0, 0.2457]], "relaxed_in": "r²SCAN+rVV10", "starting_structure": "a calculated one, made by putting other elements into a structure from the Materials Project or the Crystallography Open Database and relaxing it with the learned potential PET-OMat"}, "values": {"refractive_index_at_long_wavelengths": 2.74, "electronic_permittivity": 7.5, "refractive_index_at_589_nm": 3.41, "refractive_index_at_589_nm_by_polarisation": {"across c": 3.53, "along c": 3.16}, "birefringence_at_long_wavelengths": 0.132, "birefringence_at_589_nm": 0.371, "abbe_number": null, "onset_of_direct_absorption_at_1_per_μm_eV": 2.22, "onset_above_band_gap_eV": 0.45, "onset_of_direct_absorption_at_10_per_μm_eV": 2.33, "direct_absorption_at_589_nm_per_μm": 0.38, "efficiency_of_an_ideal_solar_cell_0.5_μm_thick_by_direct_absorption_percent": 15.5}, "ground_state": {"method": "r²SCAN+rVV10", "program": "dft", "energy_above_hull_meV_per_atom": 61, "magnetic_order": "none"}, "notes_on_the_results": {"notes": ["Every transition is moved up by 0.30 eV, which makes the least direct gap 2.00 eV, as in HSE06. The band gap in HSE06 is 1.77 eV, and without phonons nothing is absorbed between the two.", "The transition across r²SCAN+rVV10's least direct gap, at the zone-boundary point k = (0, 0.5, 1), is weak: its Kane energy 2|p|²/m is 0.27 eV, as a mean over polarisations (0.37 across c and 0.06 along c). The first transition at that point whose mean Kane energy is 1 eV or more lies 0.80 eV higher.", "Up to 9 eV, the mean ε₂, smoothed by 0.1 eV, has a peak of 10 at 4.0 eV.", "Light of 589 nm lies above the direct gap, so the index there is the real part of a complex one, which we haven't tested and which can change fast with the wavelength. The mean index rises by 0.7332 from 656 to 486 nm, for an Abbe number of 3.3, which doesn't count, since the crystal absorbs at or near those wavelengths.", "Sunlight (AM1.5G) offers 20.4 mA/cm² above the band gap of 1.77 eV, of which a film 500 nm thick on a mirror, with no reflection at its front, absorbs 11.6 by direct transitions. With only the radiative loss of a perfect absorber with that gap, a film's efficiency would be 15.5%.", "Spin–orbit coupling, which is left out, narrows the band gap by 0.08 eV, but hardly changes the least direct one."]}, "run_times": {"this_property": ["HSE06 single point with band energies (8 atoms, 108 k-points, bands at 4 k-points): 50 s on 16 vCPUs (Intel Xeon).", "r²SCAN+rVV10 single point with independent-particle optics (8 atoms, 108 k-points, 102 bands, k·p interpolation between the k-points): 40 s on 4 vCPUs (Intel Xeon).", "r²SCAN+rVV10 single point with independent-particle optics (8 atoms, 108 k-points, 1 k-point for the optics, 16 empty bands): 23 s on 4 vCPUs (Intel Xeon).", "Together these used 18 vCPU-minutes."]}}